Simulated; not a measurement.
{"formula": "NaGeI3", "space_group": "P2_1/m", "property": "orbital make-up of the electronic states", "method": {"name": "r²SCAN+rVV10, with Löwdin's projections of the states", "program": "our DFT code", "known_error": "In our tests on 61 crystals, our DFT code and VASP agreed within 0.05 eV on a centre and 1 point on a share nine times in ten, but another choice of orbitals often changes a share by 10 to 60% of itself, and typically moves a centre by 0.1 eV, or by 0.3 for an early metal's d and 0.7 for a metal's p."}, "notes": ["Our DFT code projects the states on free atoms' orbitals, made orthogonal by Löwdin's method, and our own script averages over energy, so counts and shares are approximate.", "A shell's centre is the mean energy of the middle 80% of its filled states, over all its element's atoms, and its marks are the means around their 10% and 90% points. Its count includes its share of the bonds, so a formally empty shell has one too.", "Energies are from the valence-band top, and states are counted down to −17 eV. A shell may have gaps between its marks, so its centre is a mean and needn't be a level. Weight in a distant band can pull a mark far out, and the centre too.", "The shares of the highest filled and the lowest empty state are means over any states that are degenerate with them. Those within 0.3 eV can differ, since a flatter band nearby can outweigh that state.", "The rest of the states lies in shells that aren't named, such as most elements' outer s, or in no orbital, as between the atoms. Most metals' empty p shells aren't projected on, so their neighbours' counts and shares take in part of that weight.", "These states are calculated without spin–orbit coupling, which would split I 5p.", "The remaining notes are on the crystal's structure and ground state.", "The gap of a halide in r²SCAN+rVV10 is typically 25 to 35% too narrow, by our tests.", "With spin–orbit coupling a gap in r²SCAN+rVV10 is usually too narrow, so it needn't be nearer the real one than the gap without."], "values": {"filled_shells": {"Ge 4s": {"electrons_per_atom": 2.0, "centre_eV": -6.34, "lower_mark_eV": -9.3, "upper_mark_eV": -0.3}, "Ge 4p": {"electrons_per_atom": 1.9, "centre_eV": null, "lower_mark_eV": null, "upper_mark_eV": -1.8}, "I 5p": {"electrons_per_atom": 5.3, "centre_eV": -1.66, "lower_mark_eV": -3.3, "upper_mark_eV": -0.5}}, "shares_within_0.3_eV_of_the_valence_band_top_percent": {"I 5p": 79, "Ge 4s": 18, "Ge 4p": 1, "the rest": 2}, "shares_within_0.3_eV_of_the_conduction_band_bottom_percent": {"Ge 4p": 69, "I 5p": 14, "the rest": 17}, "shares_of_the_highest_filled_state_percent": {"I 5p": 77, "Ge 4s": 22, "the rest": 2}, "shares_of_the_lowest_empty_state_percent": {"Ge 4p": 73, "I 5p": 10, "the rest": 17}}, "structure": {"cell": {"a": 7.656, "b": 4.318, "c": 10.87, "beta": 102.58}, "sites": [["Na", "2e", 0.2259, 0.25, 0.4845], ["Ge", "2e", 0.3458, 0.25, 0.8407], ["I", "2e", -0.0131, 0.25, 0.6897], ["I", "2e", 0.5365, 0.25, 0.3314], ["I", "2e", 0.7427, 0.25, -0.001]], "relaxed_in": "r²SCAN+rVV10", "starting_structure": "a calculated one from the Alexandria database"}, "ground_state": {"method": "r²SCAN+rVV10", "program": "our DFT code", "energy_above_hull_meV_per_atom": 36, "magnetic_order": "none"}, "notes_on_the_results": {"notes": ["Part of Ge 4p lies far down, among the s bands, which pull its lower mark down to −10.7 eV, and can pull its centre too, which comes out at −3.50 eV, so neither is given as a value."]}, "run_times": {"this_property": ["Our DFT code, r²SCAN+rVV10 single point with density of states (10 atoms, 72 k-points, 624-point k-mesh for the density of states): 47 s on 16 vCPUs (Intel Xeon)."]}}